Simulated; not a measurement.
{"formula": "Sc2NiAl8", "space_group": "P4/mmm", "property": "relaxed structure and formation energy", "method": {"name": "r²SCAN", "program": "dft", "known_error": "On alloys and other crystals with few anions or none in our tests, it missed measured formation enthalpies by 0.05 eV per atom and volumes by 1.5% on average. Its competing phases and elements may have used one too. Put on one zero, their energies agreed within 0.13 meV per atom in nine of ten, but about one magnetic run in fifty ended in another state."}, "notes": ["A learned potential took the relaxation's first steps, and DFT finished it. No distortion of lower symmetry was looked for, except any that an order of spins or orbitals brings, so the crystal may be unstable against one.", "The hull is built from a list of measured and predicted phases of these elements, in the same method. Most of those were relaxed by a learned potential and then loosely by DFT, which in a few left the potential's cell as it was.", "In our tests the cohesive energies of 22 transition metals missed by 0.4 eV per atom on average, and a compound carries its elements' errors in proportion.", "The states at the Fermi level are averaged over about 0.1 eV.", "A label such as Al1 counts that element's sites, in the structure's order.", "The formation energy is relative to hcp Sc (ferromagnetic in r²SCAN, unlike the real metal; the moments lower it by about 40 meV per atom), ferromagnetic fcc Ni and fcc Al.", "Our list of phases has no other structure of this formula, so none was compared."], "structure": {"cell": {"a": 4.111, "c": 10.694}, "sites": [["Sc", "2g", 0, 0, 0.311], ["Ni", "1a", 0, 0, 0], ["Al", "2e", 0, 0.5, 0.5], ["Al", "2h", 0.5, 0.5, 0.3071], ["Al", "4i", 0, 0.5, 0.1233]], "relaxed_in": "r²SCAN", "before_relaxation": {"source": "a calculated one from the Alexandria database", "space_group": "P4/mmm", "cell": {"a": 4.127, "c": 10.776}, "sites": [["Sc", "2g", 0, 0, 0.3105], ["Ni", "1a", 0, 0, 0], ["Al", "2e", 0, 0.5, 0.5], ["Al", "2h", 0.5, 0.5, 0.3073], ["Al", "4i", 0, 0.5, 0.1241]]}}, "values": {"formation_energy_eV_per_atom": -0.5, "energy_above_hull_meV_per_atom": 4, "cohesive_energy_eV_per_atom": 4.27, "band_gap_eV": 0.0, "states_at_fermi_level_per_eV_per_atom": 0.28, "unenhanced_sommerfeld_coefficient_mJ_per_K2_per_mol_of_atoms": 0.67, "density_g_per_cm3": 3.35, "volume_Å3_per_atom": 16.43, "magnetic_order": "none", "dimensions_of_bonding": 3, "is_polar": false, "nearest_neighbours_Å": {"Ni–Al": 2.44, "Al–Al": 2.64, "Sc–Al": 2.87}, "neighbours": {"Sc": "12 Al (4 at 2.87, 4 at 2.88 and 4 at 2.91 Å)", "Ni": "8 Al at 2.44 Å [cube]", "Al1": "4 Sc at 2.88 Å and 8 Al at 2.91 Å [cuboctahedron]", "Al2": "8 Al (4 at 2.84 and 4 at 2.91 Å) and 4 Sc at 2.91 Å [cuboctahedron]", "Al3": "2 Ni at 2.44 Å, 7 Al (1 at 2.64, 2 at 2.84 and 4 at 2.91 Å) and 2 Sc at 2.87 Å"}, "shortest_distances_of_other_pairs_Å": {"Sc–Ni": 3.33}, "lowest_mixture_of_other_formulas": [{"formula": "ScAl3", "space_group": "Pm-3m", "share_of_atoms": 0.606, "formation_energy_eV_per_atom": -0.481, "structure_is_from": "the Materials Project"}, {"formula": "ScNi3Al9", "space_group": "R32", "share_of_atoms": 0.394, "formation_energy_eV_per_atom": -0.54, "structure_is_by_analogy": true}], "energy_above_that_mixture_meV_per_atom": 4}, "notes_on_the_results": {"notes": ["The relaxed crystal is itself among the listed phases, one from Alexandria.", "No lower state came from starting with parallel or opposed spins."]}, "run_times": {"relaxation_and_ground_state": ["The learned potential PET-OMat, first guess at the structure, which DFT may not use (11 atoms): 8 s on 4 vCPUs (AMD EPYC).", "r²SCAN single point, 8 runs (11 atoms): from 7 s (216 k-points, light settings) to 15 s (196 k-points, spin-polarised, light settings) on 4 vCPUs (AMD EPYC), summing to 90 s.", "r²SCAN single point, 4 runs (22 atoms, spin-polarised, light settings): from 9 s (98 k-points) to 13 s (108 k-points) on 16 vCPUs (AMD EPYC), summing to 43 s.", "r²SCAN relaxation, 2 runs (11 atoms): 9 s (200 k-points, 5 steps) and 12 s (486 k-points, 4 steps) on 16 vCPUs (AMD EPYC).", "r²SCAN single point with band energies (11 atoms, 256 k-points, bands at 126 k-points): 10 s on 16 vCPUs (AMD EPYC).", "Together these used 26 vCPU-minutes."]}}